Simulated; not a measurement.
{"formula": "NiRhF6", "space_group": "R-3", "property": "magnetic ground state among collinear orders", "method": {"name": "r²SCAN", "program": "dft", "known_error": "On insulators without a U in our tests, it told rightly whether a magnet has a net moment or is an antiferromagnet in 124 of 135, missed measured ordered moments by 0.4 μB on average, and gave an order to 9 of 22 that really have none. Its competing phases and elements may have used one too. Put on one zero, their energies agreed within 0.13 meV per atom in nine of ten, but about one magnetic run in fifty ended in another state."}, "notes": ["The moments are spins alone, and a site's is that within a sphere whose radius is about 0.4 of its atom's shortest bond. That holds only a third to three quarters of a 4d or 5d ion's spin."], "caution": "Some of these results are doubtful; see the notes after them.", "values": {"magnetic_order": "ferromagnetic", "kind_of_order_is_decided_in_this_method": true, "net_moment_μB_per_formula_unit": 3.0, "magnetisation_T": 0.37, "site_moments_μB": {"Ni": 1.77, "Rh": 0.55, "F": 0.08}, "list_of_orders": [{"order": "parallel spins", "energy_meV_per_magnetic_atom": 0}, {"order": "spins opposed in 1/6 of the Ni–Rh pairs at 3.62 Å and 1/3 of the Ni–Ni pairs at 4.92 Å", "energy_meV_per_magnetic_atom": 7.7}, {"order": "spins opposed in 1/3 of the Ni–Rh pairs at 3.62 Å and 2/3 of the Ni–Ni pairs at 4.92 Å", "energy_meV_per_magnetic_atom": 13.4}, {"order": "Ni opposed to Rh (spins opposed in all of the Ni–Rh pairs at 3.62 Å and none of the Ni–Ni pairs at 4.92 Å) (0.4 μB on Rh)", "energy_meV_per_magnetic_atom": 58}]}, "structure": {"cell": {"a": 4.917, "c": 13.47}, "sites": [["Ni", "3a", 0, 0, 0], ["Rh", "3b", 0, 0, 0.5], ["F", "18f", 0.0066, 0.3579, 0.2503]], "relaxed_in": "r²SCAN", "starting_structure": "a calculated one from the Materials Project"}, "ground_state": {"method": "r²SCAN", "program": "dft", "energy_above_hull_meV_per_atom": 0}, "notes_on_the_results": {"notes": ["By their coarse meshes of k-points, the list's energies can be several meV off.", "This is the lowest state found from nine collinear starts. The list's distances and energies, per Ni or Rh atom, are from rougher runs with fewer k-points, on the structure relaxed from parallel spins. With the two compared states relaxed and with the full k-points, the best other state of short period (spins opposed in 1/3 of the Ni–Rh pairs at 3.62 Å and 2/3 of Ni–Ni at 4.92 Å) lies 11.8 meV per Ni or Rh atom higher. An order that turns over less often, as with two layers up and two down, or unevenly, as with one spin in four, lies closer to parallel spins, at +7.1 meV per Ni or Rh atom with the full k-points, but isn't counted as the best other state. The list leaves out further states, from +23 up.", "Without a U, the gap in r²SCAN of a compound with moments on an open d shell can be several times too narrow.", "The ground state leaves out spin–orbit coupling, which is strong on Rh, and can change or remove the moments, and with them the order and any gap."]}}